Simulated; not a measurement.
{"film": "amorphous In–Zn oxide (In:Zn = 2:1)", "defect": "one added H", "method": "Plane-wave PAW DFT in VASP 6.6.1, with the potentials In_d, Ga_d_GW, Zn, O and H, at 450 eV, in a periodic amorphous cell of about 72 metal atoms, made self-consistent at the one k-point (¼, ¼, ¼). Each run begins with a rough one in PBEsol, which in a charged cell gives a BRMIX warning, as it starts from neutral atoms. Every run is a single point at a structure that r²SCAN relaxed in our DFT code, in a cell that a learned potential had quenched. A defect's structure is a minimum from a search about one site. It needn't be the lowest there, nor its charge the stable one. The cell has one defect for about 100 O, and a uniform background cancels any charge. Its O are matched to the perfect film's by the least movement, which also names any vacant site, and a distance from the defect is from the nearest of that site and its H. The O K edge is the absorption of X-rays by one O's 1s electron, in the dipole approximation, as the mean of three polarisations. The cell is made self-consistent, without spin, with a whole 1s electron or half of one taken from that O and from the cell, in the meta-GGA r²SCAN or LAK. With that density held, the empty levels are found at four special k-points. A line's energy is its level, plus the cost in total energy of the whole hole in the same functional, plus one constant for each method, which puts crystalline ZnO's highest peak at 537.6 eV, the median of seven published spectra, which span 1.1 eV. Lines are Gaussians, 1 eV wide at half height, and there are no vibrations or excitations of a second electron. Everything is for 528 to 548 eV. The edge is where the cross-section first reaches 0.25 Mb, the mean energy is weighted by it, and a peak is a maximum that stands out by 3% of the highest. An initial-state shift is the depth of r²SCAN's 1s level with no hole, less the mean in the perfect cell. For that, the levels of the half of the atoms that lie furthest from the defect are aligned with the perfect cell's. The O is the hydroxyl's, or at a vacancy the one within 4 Å whose level the vacancy changes most, up or down. It's compared with the O at the same site of the perfect film. A film's spectrum would be the mean over all its O. The initial-state shifts aren't corrected for the charged defect's periodic images or background. In, Ga and Zn count as bonded to O within 2.65, 2.35 and 2.5 Å, and to H within 2.45, 2.2 and 2.25, and H to O within 1.3.", "film's_making": "The film is modelled by 8 cubic, periodic and stoichiometric cells of 168 atoms, with no surface and no hydrogen of their own. A learned potential cooled each from a melt, at 30 K/ps from 1,900 to 700 K, at no pressure. Most compositions were cooled more slowly, but those like this one then tend to crystallise. r²SCAN relaxed the cells to zero pressure, though a cube keeps a shear stress of about 1 GPa, and aged them: it put a vacancy (neutral, and +2) or a proton at each O, or a hydride beside each metal atom, relaxed, undid that and relaxed again, and kept any form that was over 0.04 eV lower with no O–O or metal–metal bond. A wider search can still find lower ones. A sputtered or ALD film isn't made so, and its structure may differ.", "known_errors": "At three sites in r²SCAN with a whole hole, a 3×3×3 mesh in place of the four k-points changed the cross-section by 1% on average, and moved the edge and peaks by at most 0.1 eV, though a faint peak can come or go. No larger cell was tried, and no second code has repeated a spectrum.", "lab_check": "Six measured peaks of crystalline β-Ga₂O₃, In₂O₃ and Mg(OH)₂ were compared with our nearest ones. On the scale that we had fixed beforehand, from the highest peaks of ZnO and MgO, r²SCAN's with a whole hole were 1.0 eV off on average, or 30% of the peaks' spacing, which misses our bar of 15%. That matched different peaks of MgO, so after seeing the spectra we set the scale here on ZnO alone. On it the miss is 0.5 eV (15%) with a whole hole in either functional, which is no fresh test. Half a hole does as well on the oxides, but gives no separate first peak in the hydroxide. The heights weren't checked, and we found no measured spectrum of a film like these or of a defect.", "series": "O K edges: added H atoms in amorphous In–Zn oxide (In:Zn = 2:1)", "cell": {"name": "cell 1, site 108", "atoms_with_no_defect": "In48 Zn24 O96", "side_Å": 13.05, "film's_density_g/cm³": 6.48}, "charge": "+1", "hydrogen_is": "a hydroxyl", "atoms_within_4_Å_of_the_defect_or_described_below,_by_their_numbers_in_this_cell,_xyz_in_Å": "H 168: 0.00 0.00 0.00; O 116: -0.16 0.00 -0.97; O 165: 0.53 0.83 1.80; O 121: -2.18 -0.11 1.08; Zn 56: 2.09 1.09 0.66; Zn 70: 0.01 1.96 -1.47; In 31: -2.35 -0.62 -0.97; In 17: 1.41 -1.10 -2.06; In 34: -1.57 1.75 1.76; O 96: -1.34 2.66 -0.31; O 119: 2.93 -0.18 -0.73; O 131: 1.56 -2.62 -0.55; Zn 66: -0.02 -0.73 3.04; O 126: 1.85 2.55 -0.75; O 146: -1.86 -2.69 -1.26; O 147: -2.19 0.18 -2.96; In 0: -0.15 -3.89 -0.53; O 108: 1.67 -1.72 3.13; O 138: 2.03 0.44 -3.35", "O": "atom 116", "is": "a hydroxyl's O", "neighbours_(and_how_many_O_each_metal_has)": "Zn at 2.04 Å (4 O), In at 2.21 Å (6 O), In at 2.27 Å (5 O); H at 0.981 Å", "from_the_defect_Å": 0.98, "in_the_perfect_film": "Zn at 1.91 Å (4 O), In at 2.08 Å (6 O), In at 2.12 Å (5 O)", "moved_from_there_Å": 0.11, "initial-state_shift_in_r²SCAN_eV": 1.51, "of_which_the_change_from_the_perfect_film_eV": 1.86, "absorption_in_the_perfect_film": {"cross-section_in_Mb_at_every_0.5_eV_from_528_eV": {"r²SCAN, whole hole": "0.00 0.00 0.00 0.01 0.02 0.06 0.13 0.26 0.43 0.65 0.84 0.87 0.89 0.86 0.67 0.58 0.58 0.63 0.74 0.79 0.81 0.86 0.79 0.65 0.55 0.48 0.40 0.33 0.29 0.28 0.31 0.34 0.33 0.30 0.29 0.28 0.28 0.28 0.29 0.32 0.35", "r²SCAN, half a hole": "0.00 0.00 0.01 0.03 0.06 0.11 0.19 0.30 0.44 0.62 0.78 0.83 0.95 0.95 0.79 0.66 0.64 0.75 0.86 0.88 1.00 1.08 0.99 0.89 0.80 0.65 0.51 0.41 0.36 0.36 0.40 0.40 0.37 0.36 0.35 0.33 0.32 0.32 0.34 0.37 0.39", "LAK, whole hole": "0.00 0.00 0.00 0.01 0.03 0.07 0.14 0.27 0.44 0.66 0.83 0.86 0.90 0.83 0.63 0.55 0.56 0.62 0.73 0.78 0.78 0.82 0.74 0.61 0.53 0.46 0.38 0.32 0.29 0.27 0.29 0.32 0.32 0.29 0.28 0.27 0.27 0.28 0.29 0.32 0.35"}, "peaks_in_eV_(and_Mb)": {"r²SCAN, whole hole": "534.2 (0.90), 538.5 (0.87), 543.6 (0.34)", "r²SCAN, half a hole": "534.2 (0.98), 538.4 (1.08), 543.3 (0.41)", "LAK, whole hole": "534.1 (0.90), 538.5 (0.82), 543.7 (0.33)"}, "edge_eV": {"r²SCAN, whole hole": 531.48, "r²SCAN, half a hole": 531.3, "LAK, whole hole": 531.44}, "mean_energy_eV": {"r²SCAN, whole hole": 538.12, "r²SCAN, half a hole": 538.31, "LAK, whole hole": 538.08}}, "absorption_with_the_defect": {"cross-section_in_Mb_at_every_0.5_eV_from_528_eV": {"r²SCAN, whole hole": "0.00 0.00 0.00 0.00 0.00 0.00 0.00 0.00 0.00 0.01 0.05 0.15 0.34 0.60 0.90 1.11 1.25 1.32 1.23 1.10 1.00 0.95 0.93 0.94 0.92 0.84 0.73 0.58 0.47 0.38 0.34 0.29 0.27 0.27 0.26 0.28 0.32 0.30 0.26 0.26 0.30", "r²SCAN, half a hole": "0.00 0.00 0.00 0.00 0.00 0.00 0.00 0.00 0.01 0.04 0.09 0.17 0.30 0.48 0.68 0.78 0.87 0.99 1.01 0.96 0.96 1.05 1.23 1.33 1.30 1.31 1.17 0.92 0.71 0.58 0.46 0.39 0.37 0.34 0.34 0.38 0.36 0.32 0.30 0.32 0.35", "LAK, whole hole": "0.00 0.00 0.00 0.00 0.00 0.00 0.00 0.00 0.00 0.01 0.04 0.14 0.32 0.58 0.89 1.14 1.28 1.35 1.23 1.07 0.96 0.92 0.88 0.88 0.87 0.80 0.72 0.59 0.47 0.39 0.34 0.30 0.27 0.26 0.25 0.26 0.30 0.30 0.27 0.26 0.28"}, "peaks_in_eV_(and_Mb)": {"r²SCAN, whole hole": "536.4 (1.32), 546.0 (0.32)", "r²SCAN, half a hole": "536.8 (1.02), 539.5 (1.33), 545.6 (0.38)", "LAK, whole hole": "536.4 (1.35), 546.2 (0.31)"}, "edge_eV": {"r²SCAN, whole hole": 533.8, "r²SCAN, half a hole": 533.83, "LAK, whole hole": 533.84}, "mean_energy_eV": {"r²SCAN, whole hole": 539.09, "r²SCAN, half a hole": 539.74, "LAK, whole hole": 539.08}}, "change_from_the_perfect_film_eV": {"edge": {"r²SCAN, whole hole": 2.32, "r²SCAN, half a hole": 2.53, "LAK, whole hole": 2.4}, "mean energy": {"r²SCAN, whole hole": 0.97, "r²SCAN, half a hole": 1.43, "LAK, whole hole": 0.99}}, "run_times": ["r²SCAN ground state, with core levels and field gradients, in VASP, 2 runs (168 to 169 atoms): 657 to 677 s each on 16 vCPUs (AMD EPYC).", "r²SCAN single point with a core hole, and its absorption at that density, in VASP, 2 runs (168 to 169 atoms): 1,835 to 3,325 s each on 16 vCPUs (AMD EPYC, Intel Xeon).", "r²SCAN single point with half a core hole, and its absorption at that density, in VASP, 2 runs (168 to 169 atoms): 1,492 to 1,793 s each on 16 vCPUs (AMD EPYC, Intel Xeon).", "LAK single point with a core hole, and its absorption at that density, in VASP, 2 runs (168 to 169 atoms): 1,650 to 2,062 s each on 16 vCPUs (AMD EPYC, Intel Xeon).", "LAK ground state, with core levels and field gradients, in VASP, 2 runs (168 to 169 atoms): 855 to 966 s each on 16 vCPUs (AMD EPYC, Intel Xeon)."]}